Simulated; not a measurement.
{"formula": "ScPd2AuZn2", "space_group": "P-3m1", "property": "optical response and colour of a metal", "method": {"name": "r²SCAN", "program": "dft", "known_error": "In our tests on 21 metals, its reflectance near 633 nm missed the measured one by 4 percentage points in the median, but by 19 to 28 in copper, TiN and AuAl₂, and in an earlier test by 38 in VN."}, "notes": ["The spectrum is that of independent particles, without local fields or spin–orbit coupling. The free electrons' damping isn't calculated, but taken as 0.1 eV. The transitions between bands are smeared by 0.1 eV, and their lifetimes, which would smooth peaks and dips, are left out.", "A reflectance is a flat surface's at normal incidence, and the colour is that of its mirror reflection in daylight. They and ε are means over polarisations. The film is free-standing and has that mean ε, and the sunlight is AM1.5G. The sphere is far smaller than the wavelength, and a value for a range is a mean over photon energy.", "The lowest plasmon is taken as the first energy at which ε₁ rises through zero with an ε₂ under 2, or under 5 if that zero is sharp. The strongest peak of energy loss can lie far higher. Over 8 eV ε₁ often grazes zero, so the plasmon can be many eV wide, and another zero could have counted. Its energy hasn't been tested against measurement."], "values": {"unscreened_plasma_energy_of_free_electrons_eV": 6.28, "least_unscreened_plasma_energy_over_polarisations_eV": 5.98, "polarisation_of_plasmon_and_onset": "none, as they are those of the mean ε", "lowest_plasmon_eV": 11.44, "interband_onset_eV": null, "reflectance_percent": {"450 nm": 42, "550 nm": 47, "633 nm": 57, "650 nm": 61}, "permittivity_at_633_nm": {"ε1": -5.0, "ε2": 8.8}, "interband_ε2": {"0.5 eV": 54, "0.75 eV": 38, "1 eV": 22, "1.25 eV": 19, "1.5 eV": 14, "2 eV": 8.5, "3 eV": 11, "5 eV": 7.7}, "plasmonic_quality_−ε1/ε2_at_633_nm": 0.57, "colour_CIELAB": {"L*": 75, "a*": 4, "b*": 6, "C*": 7}, "sunlight_absorbed_by_an_opaque_piece_percent": 34, "daylight_through_a_10_nm_film_percent": 39, "width_of_hyperbolic_range_eV": 0.0, "absorption_of_a_small_sphere_in_water_um2_per_um3": {"400 to 700 nm": 24, "700 to 1350 nm": 4.5}, "mean_interband_ε2_from_800_to_2500_nm": 28}, "structure": {"cell": {"a": 4.43, "c": 5.545}, "sites": [["Sc", "1a", 0, 0, 0], ["Pd", "2d", "1/3", "2/3", 0.1797], ["Au", "1b", 0, 0, 0.5], ["Zn", "2d", "1/3", "2/3", 0.6765]], "relaxed_in": "r²SCAN", "starting_structure": "a calculated one from the Alexandria database"}, "ground_state": {"method": "r²SCAN", "program": "dft", "energy_above_hull_meV_per_atom": 89, "magnetic_order": "none"}, "notes_on_the_results": {"notes": ["The free electrons' plasma energy is 6.28 eV (6.4 across c and 6.0 along c). The mean ε₁ first rises through zero at 2.72 eV, but with an ε₂ of 10 that is too damped to count as a plasmon. The lowest zero that is sharp, or has little loss, is the plasmon at 11.44 eV.", "Up to 8 eV, the mean ε₂ of the transitions between bands has a local peak of 11 at 3.3 eV. It is already over 1 at 0.3 eV, the lowest energy that is looked at, so no onset is given. A clear window, in which it stays under 1 just above the plasmon, is looked for only where the plasmon lies under 5 eV.", "At 633 nm, depending on the polarisation, it reflects 59% across c and 53% along c, a contrast of 6 points.", "The absorption of a small sphere of it in water has no strong, clear peak between 0.5 and 5 eV, but rises to 63 μm² per μm³ by 5 eV. The sphere's plasmon needs ε₁ near −3.5 and a small ε₂.", "From 2.51 eV to 3.46 eV, ε₁ is negative for one polarisation and positive for another, and that is the widest of several such stretches. But to count as hyperbolic it has to be larger in size than ε₂ in both, and no such range is 0.05 eV wide. Within that stretch it comes nearest at 3.15 eV, where ε is 1.8 + 11i across c and −1.7 + 11i along c."]}, "run_times": {"this_property": ["r²SCAN single point with independent-particle optics (6 atoms, 800 k-points, 91 bands, k·p interpolation between the k-points): 33 s on 4 vCPUs (AMD EPYC)."]}}